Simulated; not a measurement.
{"formula": "Y2Ag2Zn3", "space_group": "C2/m", "property": "orbital make-up of the electronic states", "method": {"name": "r²SCAN, with Löwdin's projections of the states", "program": "our DFT code", "known_error": "In our tests on 61 crystals, our DFT code and VASP agreed within 0.05 eV on a centre and 1 point on a share nine times in ten, but another choice of orbitals often changes a share by 10 to 60% of itself, and typically moves a centre by 0.1 eV, or by 0.3 for an early metal's d and 0.7 for a metal's p."}, "notes": ["Our DFT code projects the states on free atoms' orbitals, made orthogonal by Löwdin's method, and our own script averages over energy, so counts and shares are approximate.", "A shell's centre is the mean energy of the middle 80% of its filled states, over all its element's atoms, and its marks are the means around their 10% and 90% points. Its count includes its share of the bonds, so a formally empty shell has one too.", "In our tests against measurement (in arXiv:1505.05245 and arXiv:2007.11150), r²SCAN put the d states of Zn and Cd 1.6 to 3.2 eV too high.", "Energies are from the Fermi level, and states are counted down to −12 eV, or −17 for Y 4d and Zn 3d. A shell may have gaps between its marks, so its centre is a mean and needn't be a level. Weight in a distant band can pull a mark far out, and the centre too.", "Densities of states are of both spins, and are converged to about 5%, except beside narrow peaks and in dips. Those at the Fermi level are averaged over about 0.1 eV, so beside a steep edge they take in its tail.", "The rest of the states lies in shells that aren't named, such as most elements' outer s, or in no orbital, as between the atoms. Most metals' empty p shells aren't projected on, so their neighbours' counts and shares take in part of that weight.", "The d shell of Y is wide enough to take in part of the neighbours' states, so its weight in the filled states and at the Fermi level can be too high."], "values": {"filled_shells": {"Y 4d": {"electrons_per_atom": 2.5, "centre_eV": -1.94, "lower_mark_eV": -5.9, "upper_mark_eV": -0.2}, "Ag 4d": {"electrons_per_atom": 9.8, "centre_eV": -5.34, "lower_mark_eV": -6.2, "upper_mark_eV": -4.7}, "Zn 3d": {"electrons_per_atom": 10.0, "centre_eV": -7.42, "lower_mark_eV": -7.8, "upper_mark_eV": -6.9}}, "states_at_the_fermi_level_per_eV_per_atom": 0.49, "mean_states_per_eV_per_atom_in_ranges_from_the_fermi_level": {"−1.5 to 0 eV": 0.49, "−0.3 to 0 eV": 0.61, "0 to 0.3 eV": 0.56, "0 to 1.5 eV": 0.51}, "shares_at_the_fermi_level_percent": {"Y 4d": 60, "Ag 4d": 3, "Zn 3d": 1, "the rest": 36}, "states_at_the_fermi_level_per_eV_per_atom_of_its_element": {"Y 4d": 1.04, "Ag 4d": 0.045, "Zn 3d": 0.008}}, "structure": {"cell": {"a": 9.928, "b": 4.545, "c": 6.588, "beta": 111.38}, "sites": [["Y", "4i", 0.3496, 0, 0.2377], ["Ag", "4i", 0.3532, 0, 0.7677], ["Zn", "2a", 0, 0, 0], ["Zn", "4i", 0.0942, 0, 0.4167]], "relaxed_in": "r²SCAN", "starting_structure": "a calculated one from the Alexandria database"}, "ground_state": {"method": "r²SCAN", "program": "our DFT code", "energy_above_hull_meV_per_atom": 58, "magnetic_order": "none"}, "notes_on_the_results": {"notes": ["Within 1.5 eV of the Fermi level the density of states, per eV and atom and averaged over about 0.1 eV, is highest (0.67) at −0.25 eV. Within 1.5 eV of the Fermi level it is lowest (0.30) at −1.30 eV."]}, "run_times": {"this_property": ["Our DFT code, r²SCAN single point with density of states (7 atoms, 486 k-points, 2,816-point k-mesh for the density of states): 26 s on 16 vCPUs (AMD EPYC)."]}}